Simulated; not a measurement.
{"formula": "Ba3SnO5", "space_group": "I4/mcm", "property": "infrared spectrum", "method": {"name": "r²SCAN, from the harmonic vibrations at Γ and the Born charges", "program": "dft", "known_error": "In our tests of r²SCAN on 200 measured infrared and Raman lines of 41 crystals, half of the frequencies were within 1.6% and nine in ten within 7%, soft ones worst, but no intensity was compared with a measurement."}, "notes": ["By symmetry, the optical modes are 3A1g + 2B1g + 4B2g + 6Eg, seen in Raman spectra alone; 5A2u + 8Eu, seen in infrared spectra alone; and 2A1u + 3A2g + 3B1u + B2u, seen in neither.", "Only a few kinds of bond are examined in naming a mode's motion, so it may also stretch others.", "The lines are at their harmonic, transverse frequencies, and a negative one is imaginary. Stability away from Γ wasn't calculated. Intensities are areas, averaged over directions and for a mole of the formula as it's written. A relative one has the largest as 100, and is null where symmetry forbids the line. Brackets give the direction of the field that is absorbed. Only the main shares of the kinetic energy are given.", "The values leave out spin–orbit coupling.", "The remaining notes are on the crystal's structure and ground state.", "The gap of an oxide of Zn, Cd, In or tetravalent Sn in r²SCAN is often half the real one."], "caution": "Some of these results are doubtful; see the notes after them.", "values": {"infrared_active_lines": 13, "strongest_line_cm-1": null, "as_calculated_for_the_unstable_structure": {"strongest_line_cm-1": 206, "its_intensity_km_per_mol": 1332, "total_intensity_km_per_mol": 5555, "highest_polar_longitudinal_frequency_cm-1": 714, "lines": [{"frequency_cm-1": -100, "symmetry": "A2u (∥ c)", "relative_intensity": 25, "raman_active": false, "kinetic_energy": "Ba 51%, O 46%"}, {"frequency_cm-1": -43, "symmetry": "A2g", "relative_intensity": null, "raman_active": false, "kinetic_energy": "Ba 79%, O 21%"}, {"frequency_cm-1": 47, "symmetry": "B1g", "relative_intensity": null, "raman_active": true, "kinetic_energy": "Ba 100%"}, {"frequency_cm-1": 53, "symmetry": "Eu (⊥ c)", "relative_intensity": 0, "raman_active": false, "kinetic_energy": "O 66%, Ba 33%", "motion": "turns SnO₄ groups"}, {"frequency_cm-1": 62, "symmetry": "Eg", "relative_intensity": null, "raman_active": true, "kinetic_energy": "Ba 76%, Sn 22%"}, {"frequency_cm-1": 73, "symmetry": "Eg", "relative_intensity": null, "raman_active": true, "kinetic_energy": "Ba 72%, Sn 21%"}, {"frequency_cm-1": 74, "symmetry": "A1u", "relative_intensity": null, "raman_active": false, "kinetic_energy": "O 100%"}, {"frequency_cm-1": 81, "symmetry": "A2g", "relative_intensity": null, "raman_active": false, "kinetic_energy": "Ba 52%, O 48%"}, {"frequency_cm-1": 84, "symmetry": "Eu (⊥ c)", "relative_intensity": 32, "raman_active": false, "kinetic_energy": "Ba 64%, O 30%"}, {"frequency_cm-1": 89, "symmetry": "B2u", "relative_intensity": null, "raman_active": false, "kinetic_energy": "O 100%", "motion": "turns SnO₄ groups"}, {"frequency_cm-1": 100, "symmetry": "B1u", "relative_intensity": null, "raman_active": false, "kinetic_energy": "Ba 99%"}, {"frequency_cm-1": 101, "symmetry": "Eu (⊥ c)", "relative_intensity": 29, "raman_active": false, "kinetic_energy": "Ba 50%, O 31%, Sn 19%"}, {"frequency_cm-1": 106, "symmetry": "A1g", "relative_intensity": null, "raman_active": true, "kinetic_energy": "Ba 99%"}, {"frequency_cm-1": 110, "symmetry": "B2g", "relative_intensity": null, "raman_active": true, "kinetic_energy": "Ba 50%, Sn 40%"}, {"frequency_cm-1": 126, "symmetry": "Eg", "relative_intensity": null, "raman_active": true, "kinetic_energy": "O 42%, Ba 38%, Sn 20%"}, {"frequency_cm-1": 128, "symmetry": "Eu (⊥ c)", "relative_intensity": 30, "raman_active": false, "kinetic_energy": "Ba 78%, O 18%"}, {"frequency_cm-1": 140, "symmetry": "A2u (∥ c)", "relative_intensity": 17, "raman_active": false, "kinetic_energy": "O 49%, Sn 28%, Ba 23%", "motion": "shifts SnO₄ groups"}, {"frequency_cm-1": 144, "symmetry": "Eg", "relative_intensity": null, "raman_active": true, "kinetic_energy": "O 86%", "motion": "turns SnO₄ groups"}, {"frequency_cm-1": 159, "symmetry": "A2u (∥ c)", "relative_intensity": 30, "raman_active": false, "kinetic_energy": "O 50%, Ba 46%"}, {"frequency_cm-1": 180, "symmetry": "B2g", "relative_intensity": null, "raman_active": true, "kinetic_energy": "Ba 46%, Sn 31%, O 23%"}, {"frequency_cm-1": 180, "symmetry": "A2g", "relative_intensity": null, "raman_active": false, "kinetic_energy": "Ba 69%, O 31%"}, {"frequency_cm-1": 185, "symmetry": "B1g", "relative_intensity": null, "raman_active": true, "kinetic_energy": "O 100%", "motion": "bends SnO₄ groups"}, {"frequency_cm-1": 204, "symmetry": "B1u", "relative_intensity": null, "raman_active": false, "kinetic_energy": "O 99%", "motion": "bends SnO₄ groups"}, {"frequency_cm-1": 206, "symmetry": "Eu (⊥ c)", "relative_intensity": 100, "raman_active": false, "kinetic_energy": "O 62%, Sn 35%"}, {"frequency_cm-1": 236, "symmetry": "Eu (⊥ c)", "relative_intensity": 7, "raman_active": false, "kinetic_energy": "O 93%"}, {"frequency_cm-1": 246, "symmetry": "A2u (∥ c)", "relative_intensity": 9, "raman_active": false, "kinetic_energy": "O 55%, Sn 33%", "motion": "bends SnO₄ groups"}, {"frequency_cm-1": 272, "symmetry": "Eg", "relative_intensity": null, "raman_active": true, "kinetic_energy": "O 74%, Sn 17%", "motion": "bends SnO₄ groups"}, {"frequency_cm-1": 296, "symmetry": "B2g", "relative_intensity": null, "raman_active": true, "kinetic_energy": "O 79%, Sn 18%", "motion": "bends SnO₄ groups"}, {"frequency_cm-1": 300, "symmetry": "A1u", "relative_intensity": null, "raman_active": false, "kinetic_energy": "O 100%", "motion": "bends SnO₄ groups"}, {"frequency_cm-1": 305, "symmetry": "A1g", "relative_intensity": null, "raman_active": true, "kinetic_energy": "O 100%", "motion": "bends SnO₄ groups"}, {"frequency_cm-1": 337, "symmetry": "Eu (⊥ c)", "relative_intensity": 0, "raman_active": false, "kinetic_energy": "O 96%"}, {"frequency_cm-1": 643, "symmetry": "Eg", "relative_intensity": null, "raman_active": true, "kinetic_energy": "O 88%", "motion": "stretches Sn–O antisymmetrically"}, {"frequency_cm-1": 658, "symmetry": "Eu (⊥ c)", "relative_intensity": 77, "raman_active": false, "kinetic_energy": "O 91%", "motion": "stretches Sn–O antisymmetrically"}, {"frequency_cm-1": 660, "symmetry": "A2u (∥ c)", "relative_intensity": 59, "raman_active": false, "kinetic_energy": "O 87%", "motion": "stretches Sn–O antisymmetrically"}, {"frequency_cm-1": 665, "symmetry": "B2g", "relative_intensity": null, "raman_active": true, "kinetic_energy": "O 88%", "motion": "stretches Sn–O antisymmetrically"}, {"frequency_cm-1": 698, "symmetry": "A1g", "relative_intensity": null, "raman_active": true, "kinetic_energy": "O 100%", "motion": "stretches Sn–O symmetrically"}, {"frequency_cm-1": 700, "symmetry": "B1u", "relative_intensity": null, "raman_active": false, "kinetic_energy": "O 100%", "motion": "stretches Sn–O symmetrically"}]}}, "structure": {"cell": {"a": 7.317, "c": 12.409}, "sites": [["Ba", "4a", 0, 0, 0.25], ["Ba", "8h", 0.1812, 0.6812, 0], ["Sn", "4b", 0, 0.5, 0.25], ["O", "4c", 0, 0, 0], ["O", "16l", 0.1474, 0.6474, 0.3481]], "relaxed_in": "r²SCAN", "starting_structure": "a calculated one from the Alexandria database"}, "ground_state": {"method": "r²SCAN", "program": "dft", "energy_above_hull_meV_per_atom": 111, "magnetic_order": "none"}, "notes_on_the_results": {"notes": ["No line or strength counts as a value, since the structure is unstable.", "The Born charges, as means over directions and each element's atoms, are 2.71 for Ba, 3.16 for Sn and −2.26 for O. A line's dipole needn't follow from the mean Born charges, since their principal values run from −2.83 to −1.84 for O.", "An imaginary frequency means that in r²SCAN the crystal would distort along that vibration. Moving the atoms along the vibration at 100i cm⁻¹ would lower the space group to I4cm."]}, "run_times": {"this_property": ["r²SCAN DFPT Γ-point phonons, permittivity and Born charges with their ground state (18 atoms, 75 k-points, further k-points of its own for the field's response): 3.1 min on 4 vCPUs (Intel Xeon 6975P-C)."]}}